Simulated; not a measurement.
{"step": "H2* → 2 H*", "face": "NiAl(100)", "about": "Part of a network of reactions for the thermal atomic layer deposition of NiAl on itself. The slab was cut from the crystal at rev-vdW-DF2's lattice (a = 2.881 Å), and is 8.6 Å thick, with its lowest 57% of atoms held and Al outermost. In rev-vdW-DF2 its surface energy is 26% above that of the lowest face that was tried, (110), at chemical potentials midway between those of the film's equilibria with its two neighbouring solids. In rev-vdW-DF2's tests of this slab with Cl, CO and an adatom, a finer k-mesh than the energies' moved an energy of adsorption by up to 0.02 eV (1.4%), a wider cell (where the site was the same) by 0.007 eV (0.4%), and more held layers by 0.03 eV (1.9%), where the percentages are of those energies' mean size.", "method": "Plane-wave PAW DFT in our DFT code. rev-vdW-DF2 made the structures and vibrations, from starts that learned potentials proposed, and r²SCAN+rVV10, optB88-vdW and RPBE are single points on those structures. optB88-vdW is close kin to rev-vdW-DF2, so their agreement shows little, and RPBE has no dispersion, so it binds large fragments too weakly. A star marks what is adsorbed. Each fragment is alone in its cell on a clean face, where a film that grows is crowded and rough. Energies are electronic, with no zero-point energy unless they say so. The slab is Al48Ni36, with its lowest 48 atoms held, in a cell of 1.00 nm² by 27.5 Å, with a dipole correction. Its k-mesh is 2×2 shifted for structures and 3×3 shifted for energies, which are extrapolated from a Gaussian smearing of 0.2 eV. Each energy had a search for lower electronic states. rev-vdW-DF2's also tested for a magnet, and the other methods have spin only where it found one. Wavenumbers are with the slab held still, so by the reduced mass the stretch of a bond to one of its atoms is too low, by up to about half where that atom is much the lighter. Reactants and products are each at their lowest found, and apart, from runs that aren't among those timed here. For a metal complex that any cycle doses, a whole silane, H2, O2, O3 and N2O, that is only among the forms in which it lands from the gas. Free molecules and solids were relaxed in rev-vdW-DF2 too, in cells and meshes of their own, and each method has one cutoff for them and the slab. Atoms count as bonded within 1.22 times the sum of their covalent radii plus 0.1 Å, and hollows of different stacking aren't told apart.", "search": "The learned potential PET-MAD began 18 scans and 40 guesses with the bonds half made, and refined the lowest, which it also tried at 24 other places. Another learned potential climbed from 32 copies of the lowest tops. DFT tried 3 of the lowest paths, and a lower one may exist. Moves between sites and conformers are taken to be faster than the step. One calculator jumped between all these structures, which is the likely cause of any warning on its trajectory's energy.", "known_errors": ["Against 15 barriers of small molecules on Ru, Rh, Ir and NiAl, derived from measurements (three are those of functionals that match molecular beams, one of them RPBE), the mean absolute error was 0.41 eV (46% of the mean size) in rev-vdW-DF2, 0.50 (55%) in r²SCAN+rVV10, 0.35 (39%) in optB88-vdW and 0.16 (18%) in RPBE. On average rev-vdW-DF2 put the 7 from the gas 0.56 eV (77%) too low, the 5 splittings on the surface 0.29 eV (31%) too low and the 3 recombinations 0.28 eV (22%) too high. In rev-vdW-DF2, 29 differences between them of over 0.2 eV (0.87 on average) were 58% off, and 86% had the right sign. So rev-vdW-DF2 missed our pass mark (0.2 eV and 25%, with differences under 50% off and 85% right in sign). RPBE met it. Trends between faces are barely tested. No measured case had a halogen, a precursor or a large ligand, or was on Mo or a silicide.", "A random 162 steps were searched again on PET-MAD alone, about three times as hard and from another seed. In rev-vdW-DF2 its top was over 0.1 eV lower (about 14% of a typical barrier) in 24, and that much higher in 11. Only 10 of the lower ones were converged saddles that lead to the products, and those were at most 0.5 eV lower.", "As a test of the program alone, VASP made r²SCAN+rVV10 single points on the same structures for 1099 steps of smaller fragments without spin. Its barriers differed from our DFT code's by a mean 0.004 eV (0.6% of their mean size), and by at most 0.03."], "outcome": "The top is a saddle that was converged on DFT's forces, with a negative curvature along its mode. DFT relaxations from its two sides gave the structures before and after it. Those could stop at 0.05 eV/Å, so either may be a shelf and no true minimum.", "top_above_the_reactants_eV": {"rev-vdW-DF2": 0.2, "r²SCAN+rVV10": 0.22, "optB88-vdW": 0.22, "RPBE": 0.32, "range": "0.12 eV, 50% of their mean size (0.02 eV without RPBE)"}, "top_above_the_free_molecule_eV": {"rev-vdW-DF2": 0.16, "r²SCAN+rVV10": 0.2, "optB88-vdW": 0.17, "RPBE": 0.32, "range": "0.16 eV, 75% of their mean size (0.04 eV without RPBE)", "signs": "agree"}, "reaction_energy_eV": {"rev-vdW-DF2": -1.0, "r²SCAN+rVV10": -1.13, "optB88-vdW": -1.07, "RPBE": -0.84, "range": "0.29 eV, 29% of their mean size (0.13 eV without RPBE)", "signs": "agree"}, "rates": {"about": "By transition-state theory, at kT/h over the highest in free energy of the top and the two sides, with no tunnelling, diffusion or count of equivalent paths. Where two fragments meet, a constant is per site, and is to be multiplied by both coverages. The adsorbate's atoms vibrate harmonically on a rigid slab, with imaginary modes and those under 50 cm⁻¹ raised to that, which understates the entropy of what is loosely bound.", "°C": [200, 300, 400], "forward": {"rev-vdW-DF2_zero_point_change_to_the_top_eV": 0.0, "rev-vdW-DF2_prefactor_over_the_top_at_300_°C_per_s": "1.6e+10", "log10_rate_constant_per_s": {"rev-vdW-DF2": [8.2, 8.5, 8.7], "r²SCAN+rVV10": [8.0, 8.3, 8.5], "optB88-vdW": [8.0, 8.3, 8.5], "RPBE": [6.9, 7.4, 7.7], "range": [1.3, 1.1, 1.0], "range_without_RPBE": [0.2, 0.2, 0.2]}}, "backward": {"rev-vdW-DF2_zero_point_change_to_the_top_eV": -0.03, "rev-vdW-DF2_prefactor_over_the_top_at_300_°C_per_s": "1.6e+13", "log10_rate_constant_per_s": {"rev-vdW-DF2": [0.7, 3.0, 4.5], "r²SCAN+rVV10": [-0.9, 1.6, 3.4], "optB88-vdW": [-0.2, 2.2, 3.9], "RPBE": [1.1, 3.3, 4.8], "range": [2.0, 1.7, 1.4], "range_without_RPBE": [1.6, 1.4, 1.1]}}, "from_the_gas": {"about": "Of an ideal gas that is trapped at every collision, and then either leaves or takes this step, on 15 sites a nm².", "collisions_per_site_and_s_at_10_Pa": [57000.0, 52000.0, 48000.0], "log10_chance_per_collision": {"rev-vdW-DF2": [-3.1, -2.7, -2.5], "r²SCAN+rVV10": [-3.4, -3.0, -2.7], "optB88-vdW": [-3.2, -2.8, -2.5], "RPBE": [-4.8, -4.1, -3.6], "range": [1.7, 1.4, 1.1], "range_without_RPBE": [0.3, 0.3, 0.2]}}}, "in_rev-vdW-DF2": {"apart": {"H2*": "no bond to the slab", "H*": "H to 1 Al"}, "along_the_path": {"before": {"eV_against_the_top_on_the_structures_mesh": -0.23, "parting_H1–H2_Å": 0.75, "bonded": "no bond to the slab"}, "top": {"eV_against_the_top_on_the_structures_mesh": 0.0, "parting_H1–H2_Å": 0.83, "bonded": "no bond to the slab"}, "after": {"eV_against_the_top_on_the_structures_mesh": -1.09, "parting_H1–H2_Å": 3.04, "bonded": "H to 1 Al (×2)"}}, "at_the_top": {"bonds_to_the_slab_Å": "none, and the nearest contact is 2.14 Å", "own_bonds_Å": {"H1–H2": 0.83}, "bader_charge_e": -0.27, "bader_charges_e": {"H1": -0.14, "H2": -0.13}, "work_function_eV": {"clean": 4.22, "with_it": 4.27}, "largest_move_of_a_slab_atom_Å": 0.09, "wavenumbers_cm-1": "191i 209 305 567 823 2818", "structure_Å": "H1 0.00 0.00 1.88; H2 0.69 -0.46 1.88"}}, "run_times": ["a search for a fragment's poses with the learned potential PET-MAD, 2 runs (86 atoms): 158 to 161 s each on 16 vCPUs (Intel Xeon).", "a search for a step's saddles with the learned potential PET-MAD (86 atoms): 1,122 s on 16 vCPUs (Intel Xeon).", "rev-vdW-DF2 search for a saddle and its ends in our DFT code, with the learned potential PET-MAD choosing the steps, 2 runs (86 atoms): 580 to 696 s each on 16 vCPUs (Intel Xeon).", "rev-vdW-DF2 relaxation of a slab in our DFT code (84 atoms): 53 s on 16 vCPUs (Intel Xeon).", "rev-vdW-DF2 single point on a slab in our DFT code, with a search for lower electronic states, 3 runs (84 to 86 atoms): 37 to 376 s each on 16 vCPUs (AMD EPYC, Intel Xeon).", "r²SCAN+rVV10 single point on a slab in our DFT code, with a search for lower electronic states, 2 runs (84 to 86 atoms): 130 to 225 s each on 16 vCPUs (AMD EPYC, Intel Xeon).", "optB88-vdW single point on a slab in our DFT code, with a search for lower electronic states, 2 runs (84 to 86 atoms): 32 to 73 s each on 16 vCPUs (AMD EPYC, Intel Xeon).", "RPBE single point on a slab in our DFT code, with a search for lower electronic states, 2 runs (84 to 86 atoms): 44 to 47 s each on 16 vCPUs (AMD EPYC, Intel Xeon).", "searches for saddles and their ends with a learned potential, and not DFT (86 atoms): 15 s on one shared H100.", "rev-vdW-DF2 force constants of an adsorbate by finite differences in our DFT code (86 atoms): 175 s on 16 vCPUs (AMD EPYC)."]}